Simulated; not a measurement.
{"formula": "Ho", "space_group": "P6_3/mmc", "property": "the elastic constants, and the bulk, shear and Young's moduli", "method": {"name": "small strains, starting from the crystal as relaxed in rVV10", "program": "VASP 6.6.1", "run_in": "rVV10", "as_run": ["VASP strained the relaxed crystal, in rVV10."], "in_general": "The cell is strained slightly along each independent direction, its atoms are relaxed, and the elastic constants are read from the stresses, in the ground state's own method and magnetic order. The moduli are Hill's means for a dense polycrystal at 0 K. They say how a perfect crystal gives at first, and nothing of when it yields or breaks. Our DFT code, VASP or ABINIT gives the forces and stresses, and our own scripts fit the constants to them. Outside our DFT code they also relax the atoms, and they correct VASP's stress for its cutoff.", "caveats": ["Our PAW files hold the 4f electrons of Ho in the core, as those of a trivalent ion, so its 4f moments and levels are left out unless a method treats that shell by name."]}, "notes": ["VASP strained the relaxed crystal, in rVV10."], "structure": {"cell": {"a": 3.594, "c": 5.6}, "sites": [["Ho", "2c", "1/3", "2/3", 0.25]], "relaxed_in": "rVV10", "starting_structure": "a measured one from the Crystallography Open Database"}, "values": {"bulk_modulus_in_GPa": 45, "shear_modulus_in_GPa": 28, "Young's_modulus_in_GPa": 69}, "notes_on_the_results": {"notes": ["Elastic constants in GPa (atoms relaxed under strains of about 2%, x along a and y in the plane of a and b): C₁₁ = 79.2, C₁₂ = 24.4, C₁₃ = 26.6, C₃₃ = 90.6, C₄₄ = 26.9.", "A polycrystal, by Hill's mean: bulk modulus 44.8 GPa, shear modulus 27.6 GPa, Young's modulus 68.8 GPa, Poisson's ratio 0.24."]}, "run_times": {"this_calculation": ["The learned potential PET-OMat, finite-difference Hessian to precondition DFT's relaxation, 4 runs (2 atoms): 1 to 7 s each on 4 vCPUs (AMD EPYC), summing to 16 s.", "VASP, rVV10 relaxation in a fixed cell for the elastic constants, 4 runs (2 atoms, 7,935 k-points): from 72 s (1 step) to 7.0 min (3 steps) on 16 vCPUs (AMD EPYC), summing to 15 min.", "Together these used 3.9 vCPU-hours."]}}